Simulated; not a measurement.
{"formula": "CdSe", "space_group": "P6_3mc", "property": "an error bar on a formation energy", "method": {"name": "BEEF-vdW's ensemble, starting from the crystal as relaxed in r²SCAN+rVV10", "program": "VASP 6.6.1", "settings": {"compare": "elements"}, "run_in": "BEEF-vdW", "as_run": ["Energies in BEEF-vdW, by VASP. Each spread is one standard deviation over its ensemble of functionals, with the structures and densities held.", "The crystal was relaxed again in BEEF-vdW, and its volume grew by 7.3%."], "by_quantity": ["formation energy: BEEF-vdW, with its ensemble's spread"], "in_general": "The crystal, its elements and competing phases are relaxed in BEEF-vdW, a trained functional with an ensemble of variants (Wellendorff et al., 2012). Of our 124 nonmagnetic compounds, 65% had a measured enthalpy within one spread. BEEF-vdW's formation enthalpies were 0.18 eV per atom too shallow for insulators, 0.12 for carbides, nitrides and borides, and about right for intermetallics. The spread misses errors that all variants share, as in NiO. VASP gives the energies, their parts, forces and stresses, and ASE makes the ensemble's members from the parts. Our own scripts step the structures to their minima, take differences between phases, and work out the members' spread and shares."}, "notes": ["Energies in BEEF-vdW, by VASP. Each spread is one standard deviation over its ensemble of functionals, with the structures and densities held.", "It wasn't set against any competing phase."], "values": {"formation_energy_in_BEEF-vdW_in_eV_per_atom": -0.627, "spread_of_the_formation_energy_over_BEEF-vdW's_ensemble_in_eV_per_atom": 0.088}, "structure": {"cell": {"a": 4.317, "c": 7.041}, "sites": [["Cd", "2b", "1/3", "2/3", 0], ["Se", "2b", "1/3", "2/3", 0.3759]], "relaxed_in": "r²SCAN+rVV10", "starting_structure": "a measured one from the Crystallography Open Database"}, "notes_on_the_results": {"notes": ["The crystal was relaxed again in BEEF-vdW, and its volume grew by 7.3%.", "Formation energy: −0.627 eV per atom, with a spread of 0.088, from hcp Cd (space group P6_3/mmc) and trigonal Se (space group P3_121)."], "on_the_method": {"uncertainty_of_the_calculation": {"formation energy": "0.09 eV per atom"}}}, "run_times": {"this_calculation": ["VASP, BEEF-vdW single point, 3 runs (4 atoms): from 16 s (75 k-points, light settings) to 45 s (192 k-points) on 16 vCPUs (AMD EPYC), summing to 80 s.", "The learned potential PET-OMat, finite-difference Hessian to precondition DFT's relaxation (4 atoms): 7 s on 4 vCPUs (AMD EPYC).", "VASP, BEEF-vdW relaxation (4 atoms, 108 k-points, 4 steps): 43 s on 16 vCPUs (Intel Xeon).", "VASP, BEEF-vdW single point with its error ensemble, 3 runs: from 14 s (3 atoms, 288 k-points) to 50 s (2 atoms, 2,890 k-points) on 16 vCPUs (AMD EPYC), summing to 96 s.", "Together these used 59 vCPU-minutes."]}}